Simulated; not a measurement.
{"formula": "Bi2MnTe4", "space_group": "R-3m", "property": "the optical frequencies, with the atoms that move in each", "method": {"name": "lattice dynamics at Γ, starting from the crystal as relaxed in LAK", "program": "VASP 6.6.1", "run_in": "LAK", "as_run": ["VASP calculated the vibrations at Γ from displacements in LAK, for the relaxed crystal, in its magnetic order."], "in_general": "The harmonic frequencies at the zone centre of the primitive cell are calculated in the ground state's own method and magnetic order, for a metal or an insulator. They leave out the longitudinal shift, anharmonicity and the rest of the zone, so they can't show that a crystal is stable. Against 15 or more crystals' measurements, r²SCAN's and HSE06's highest frequency was typically 2 or 3% off, more if soft. Our DFT code gives the force constants, or VASP the forces on displaced atoms, from which our own scripts take them. The scripts impose the crystal's symmetry and the acoustic sum rule, and find the modes."}, "notes": ["VASP calculated the vibrations at Γ from displacements in LAK, for the relaxed crystal, in its magnetic order."], "caution": "Some of these results are doubtful; see the notes after them.", "values": {"lowest_optical_vibration_at_Γ_in_cm⁻¹": 19, "highest_vibration_at_Γ_without_the_longitudinal_shift_in_cm⁻¹": 147}, "structure": {"cell": {"a": 4.443, "c": 43.426}, "sites": [["Bi", "6c", 0, 0, 0.4209], ["Mn", "3a", 0, 0, 0], ["Te", "6c", 0, 0, 0.1274], ["Te", "6c", 0, 0, 0.297]], "relaxed_in": "LAK", "starting_structure": "a measured one from the Crystallography Open Database"}, "notes_on_the_results": {"notes": ["Optical vibrations at Γ in cm⁻¹, each with the element that has the largest share of its kinetic energy: 19 (×2, 81% Bi), 29 (×2, 55% Te), 41 (×2, 97% Te), 44 (55% Bi), 76 (80% Te), 82 (×2, 49% Te), 101 (×2, 85% Te), 110 (99% Te), 114 (×2, 47% Mn), 127 (45% Mn), 142 (56% Te), 147 (45% Mn). In a polar crystal these are the transverse frequencies.", "The lowest frequency is too near zero to tell whether the crystal would distort, since for such a vibration a real one under 20 cm⁻¹ can't be told from an imaginary one.", "Each element's frequency in cm⁻¹, if one of its atoms moved in every primitive cell, all in step, with the other atoms held, as a root mean square over sites and directions: Bi 67, Mn 109 and Te 82. The root mean square of all the frequencies at Γ, with the three acoustic ones as zero, is 83 cm⁻¹."], "on_the_method": {"caveats": ["The lowest frequency is too near zero to tell whether the crystal would distort, since for such a vibration a real one under 20 cm⁻¹ can't be told from an imaginary one."]}}, "run_times": {"this_calculation": ["VASP, LAK forces in one displaced cell for Γ phonons, 16 runs (7 atoms, spin-polarised): from 3.4 min (98 k-points) to 19 min (432 k-points) on 16 vCPUs, summing to 2.4 h."]}}